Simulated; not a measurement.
{"formula": "Ni2NbSn", "space_group": "Fm-3m", "property": "sound speeds, the Debye temperature, and rough estimates of the thermal conductivity", "method": {"name": "Christoffel's equation for sound, starting from the crystal as relaxed in optB88-vdW", "program": "VASP 6.6.1", "run_in": "optB88-vdW", "by_quantity": ["Debye temperature, longitudinal speed of sound, transverse speed of sound: optB88-vdW, from the elastic constants"], "in_general": "The elastic constants, from strained cells in the ground state's own method, give the speeds and the Debye temperature. Cahill's model gives the conductivity of a glass, and Slack's formula a rough one for the crystal, with no scattering calculated and the anharmonicity guessed from Poisson's ratio. In our test on 51 measured crystals, with r²SCAN's elastic constants, Slack's was typically off by a factor of 2.6, either way. The ground state's own program gives the stresses. Our own scripts fit the elastic constants to them, and apply the published formulas."}, "values": {"longitudinal_sound_speed_of_a_polycrystal_in_km/s": 4.88, "shear_sound_speed_of_a_polycrystal_in_km/s": 1.93, "Debye_mean_of_the_sound_speeds_in_km/s": 2.08, "highest_sound_speed_in_any_direction_in_km/s": 5.4, "lowest_sound_speed_in_any_direction_in_km/s": 1.06, "acoustic_impedance_of_a_polycrystal_in_MRayl": 44.9, "Debye_temperature_from_the_elastic_constants_in_K": 252, "least_lattice_thermal_conductivity_at_300_K_by_Cahill's_model_in_W/(m_K)": 0.73, "lattice_thermal_conductivity_at_300_K_by_Slack's_formula_in_W/(m_K)": null}, "structure": {"cell": {"a": 6.194}, "sites": [["Ni", "8c", 0.25, 0.25, 0.25], ["Nb", "4a", 0, 0, 0], ["Sn", "4b", 0.5, 0.5, 0.5]], "relaxed_in": "optB88-vdW", "starting_structure": "a measured one from the Crystallography Open Database"}, "notes_on_the_results": {"notes": ["Sound, from the elastic constants by VASP's optB88-vdW: in a polycrystal 4.88 km/s lengthwise and 1.93 in shear, from a bulk modulus of 173 GPa, a shear modulus of 34.2 GPa and a density of 9.20 g/cm³. Its acoustic impedance is 44.9 MRayl.", "The three waves' speeds in km/s are 4.51, 2.79 and 2.79 along a. Over all directions they range from 1.06 to 5.40.", "Debye temperature: 252 K, from a mean speed of 2.08 km/s, which is over the single crystal's directions and weights the slowest waves most.", "Cahill's model gives 0.73 W/(m K) at 300 K for the conductivity that its lattice would have as a glass, which is roughly the least that it could have.", "In optB88-vdW it is a metal, whose electrons carry and scatter heat, so Slack's estimate is left out."]}, "run_times": {"this_calculation": ["The learned potential PET-OMat, finite-difference Hessian to precondition DFT's relaxation, 2 runs (4 atoms): 13 to 15 s each on 4 vCPUs (Intel Xeon).", "VASP, optB88-vdW relaxation in a fixed cell for the elastic constants, 2 runs (4 atoms, 17×17×17 k-mesh, 2 steps): 7.8 to 9.6 min each on 16 vCPUs (Intel Xeon).", "Together these used 4.7 vCPU-hours."]}}